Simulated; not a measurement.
{"formula": "Si", "space_group": "Imma", "property": "effective masses", "method": {"name": "r²SCAN without spin–orbit coupling or phonons, as the bare bands' conductivity masses, averaged over each edge's carriers at 300 K", "program": "The DFT code and BoltzTraP2 26.3.1", "known_error": "In our tests against HSE06 with spin–orbit coupling, r²SCAN's mean masses were 8% off for the electrons of 12 semiconductors and 13% off for the holes of nine, which were mostly too light."}, "notes": ["A carrier's mass is the harmonic mean over directions.", "The distance to the next band is the least at one k-point, among the states within 0.1 eV of the edge.", "Coordinates of k are in the reciprocal axes of the conventional cell."], "caution": "The crystal's structure or ground state is in some doubt; see the notes after the results.", "values": {"electron_mass_mₑ": 0.32, "electron_masses_by_direction_mₑ": {"along a": 0.27, "along b": 0.35, "along c": 0.36}, "electron_density_of_states_mass_mₑ": 1.1, "effective_density_of_conduction_states_at_300_K_per_cm3": 2.9e+19, "conduction_bottom_at": "near k = (0.5, 0.2, 0.5)", "distance_to_the_next_conduction_band_eV": 0.31, "hole_mass_mₑ": 0.39, "hole_masses_by_direction_mₑ": {"along c": 0.33, "along b": 0.38, "along a": 0.49}, "hole_density_of_states_mass_mₑ": 0.56, "effective_density_of_valence_states_at_300_K_per_cm3": 1.1e+19, "valence_top_at": "Γ", "distance_to_the_next_valence_band_eV": 0.0}, "measured": ["Measured on Si (phase not stated): electron mass 0.19 m_e (smallest effective mass).", "Measured on Si (Fd-3m): electron mass 0.26 mₑ (a conductivity mass).", "Measured on Si (phase not stated): electron mass 0.19 m_e (lowest value of the anisotropic mass).", "Measured on Si (phase not stated): electron mass 0.19 m_e (light electrons (smaller of two masses)).", "Measured on Si (phase not stated): hole mass 0.16 m_e (smallest effective mass).", "Measured on Si (Fd-3m): hole mass 0.49 m_e (300 K).", "Measured on Si (Fd-3m): hole mass 0.56 m_e (single value).", "Measured on Si (diamond, Fd-3m): hole mass 0.5 m_e (298 K).", "Measured on Si (Fd-3m): hole mass 0.5 m_e (single effective mass)."], "structure": {"cell": {"a": 3.851, "b": 7.359, "c": 17.584}, "sites": [["Si", "4e", 0, 0.25, 0.2093], ["Si", "4e", 0, 0.25, 0.7861], ["Si", "8h", 0, 0.0094, 0.8695], ["Si", "8h", 0, 0.0802, 0.5583]], "relaxed_in": "r²SCAN", "starting_structure": "a calculated one from the Open Quantum Materials Database"}, "ground_state": {"method": "r²SCAN", "program": "dft", "energy_above_hull_meV_per_atom": 78, "magnetic_order": "none"}, "notes_on_the_results": {"notes": ["The remaining notes are on the crystal's structure and ground state.", "Another structure of this formula, a measured one (COD 4104917) in space group Fd-3m, lies 78 meV per atom below the crystal.", "At its size, the gap in r²SCAN is typically 20 to 40% too narrow, by our tests, and can be under half the real one."]}, "run_times": {"this_property": ["r²SCAN single point with band energies, 2 runs (12 atoms, 40 k-points): 5 s (bands at 1 k-point) and 9 s (bands at 48 k-points) on 4 vCPUs (AMD EPYC).", "r²SCAN single point with band energies, 5 runs (12 atoms, 40 k-points): from 7 s (bands at 250 k-points) to 10 s (bands at 320 k-points) on 16 vCPUs (AMD EPYC), summing to 44 s.", "BoltzTraP2, band interpolation and Boltzmann transport (12 atoms, 6 bands, 800 irreducible k-points): 34 s on 4 vCPUs (AMD EPYC).", "Together these used 15 vCPU-minutes."]}}